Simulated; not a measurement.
{"formula": "CaCuRhO4", "space_group": "Imma", "property": "surface energy and work function", "of": {"face": "(0 1 1)", "terminations": ["half a plane of O, with 2 O at 0.41 Å beneath it as cut", "half a plane of O, with O at 0.29 Å and Cu2Rh at 1.10 Å beneath it as cut"]}, "method": {"name": "r²SCAN on a slab", "program": "dft", "known_error": "In our r²SCAN tests on four faces of Fe and Ni, work functions were 0.25 to 1.0 eV too low, and Fe's mean surface energy matched measurement; other magnets' are untested."}, "notes": ["The slab was started in the crystal's magnetic order, and no other was tried at the face.", "The surface stress is rough: in our test on one face of a metal, it went from 0.8 to 1.9 N/m with the mesh and the thickness.", "The moments are sizes, for each element's outermost atoms, however deep those lie. Each is within a sphere whose radius is about 0.4 of its atom's shortest bond, so a change in that bond at the face changes the value by that alone.", "The cut leaves half of one plane on each side, and a face that ends in a whole plane can have very different values.", "The cut breaks 7.6 Rh–O (1.99 to 2.04 Å), 4.6 Ca–O (2.22 Å) and 3.0 Cu–O (1.94 Å) bonds per nm², besides 6.1 Cu–O (2.55 Å) contacts, for the two new faces together.", "The slab's two sides differ, so its energy and stress are their means, and any pair of numbers is in the order of the terminations.", "The slab is bare and stoichiometric. A learned potential (PET-OMat) chose its cut and starting positions, from which r²SCAN relaxed it, with its middle held. A reconstruction may have been missed, and no other thickness was tried.", "The remaining notes are on the crystal's structure and ground state.", "r²SCAN binds monovalent Cu in oxides too weakly against divalent Cu and the metal, by about 0.1 eV for each Cu atom in our test against measurement. So it makes Cu₂O unstable against CuO and Cu, though the real one is stable.", "Without a U, r²SCAN can turn an insulating oxide or halide with moments into a metal.", "r²SCAN can give a metal moments that are too large, or that the real one lacks, and can choose the wrong order."], "caution": "Some of these results are doubtful; see the notes after them.", "values": {"mean_surface_energy_J_per_m2": 1.47, "work_function_eV": [5.11, 5.22], "mean_tensile_surface_stress_averaged_over_directions_N_per_m": 1.2, "outer_atoms_move_out_from_slab_middle_A": [{"O": -0.3}, {"O": -0.15}], "moment_within_spheres_of_topmost_atoms_μB": [{"Cu": 0.37}, {"Cu": {"least": 0.04, "greatest": 0.37}}], "their_moment_within_spheres_in_the_crystal_μB": [{"Cu": 0.37}, {"Cu": 0.37}]}, "structure": {"cell": {"a": 6.063, "b": 6.454, "c": 8.726}, "sites": [["Ca", "4e", 0, 0.25, 0.6777], ["Cu", "4c", 0.25, 0.25, 0.25], ["Rh", "4a", 0, 0, 0], ["O", "8h", 0, 0.0664, 0.2223], ["O", "8i", 0.1989, 0.25, 0.9598]], "relaxed_in": "r²SCAN", "starting_structure": "a calculated one from the Alexandria database", "slab": {"atoms": 56, "thickness_A": 10.4, "surface_cell": {"a": 6.22, "b": 10.59, "gamma": 88.4}}}, "ground_state": {"method": "r²SCAN", "program": "dft", "energy_above_hull_meV_per_atom": 106, "magnetic_order": "ferrimagnetic"}, "notes_on_the_results": {"notes": ["Relaxing moves O atoms by up to 1.3 Å, so the values are of a face that has rearranged, and may no longer end as it was cut.", "Another cut of this face gives 1.49 J/m², as the mean of its two sides.", "The remaining notes are on the crystal's structure and ground state.", "The ground state leaves out spin–orbit coupling, which is strong on Rh, and can change or remove the moments, and with them the order and any gap."]}, "run_times": {"this_property": ["The learned potential PET-OMat, first guess at the structure, which DFT may not use (14 atoms): 9 s on 4 vCPUs (AMD EPYC).", "The learned potential PET-OMat, screening and relaxations of candidate slabs, 3 runs (at most 96 atoms): from 2.0 min (1 face) to 7.1 min (12 faces) on 16 vCPUs (AMD EPYC), summing to 11 min.", "r²SCAN relaxation in a fixed cell, 6 runs (spin-polarised, cell with vacuum): from 2.4 min (28 atoms, 36 k-points, 6 steps) to 11 min (56 atoms, 24 k-points, 8 steps) on 16 vCPUs (Intel Xeon), summing to 46 min.", "r²SCAN single point, 12 runs (spin-polarised): from 80 s (14 atoms, 1,134 k-points) to 17 min (56 atoms, 54 k-points, cell with vacuum) on 16 vCPUs (Intel Xeon), summing to 77 min.", "Together these used 36 vCPU-hours.", "These runs were for 6 cuts of its faces together."]}}